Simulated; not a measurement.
{"formula": "MnF2", "space_group": "P4_2/mnm", "property": "the optical frequencies, with the atoms that move in each", "method": {"name": "lattice dynamics at Γ, starting from the crystal as relaxed in HSE06+D3", "program": "our DFT code", "as_run": ["Our DFT code calculated the vibrations at Γ by perturbation theory in HSE06+D3, for the relaxed crystal, in its magnetic order. The force constants come from a coarser k-mesh than usual, on which soft polar vibrations come out too soft."], "in_general": "The harmonic frequencies at the zone centre of the primitive cell are calculated in the ground state's own method and magnetic order, for a metal or an insulator. They leave out the longitudinal shift, anharmonicity and the rest of the zone, so they can't show that a crystal is stable. Against 15 or more crystals' measurements, r²SCAN's and HSE06's highest frequency was typically 2 or 3% off, more if soft. Our DFT code gives the force constants, or VASP the forces on displaced atoms, from which our own scripts take them. The scripts impose the crystal's symmetry and the acoustic sum rule, and find the modes."}, "notes": ["Our DFT code calculated the vibrations at Γ by perturbation theory in HSE06+D3, for the relaxed crystal, in its magnetic order. The force constants come from a coarser k-mesh than usual, on which soft polar vibrations come out too soft."], "caution": "Some of these results are doubtful; see the notes after them.", "values": {"lowest_optical_vibration_at_Γ_in_cm⁻¹": null, "highest_vibration_at_Γ_without_the_longitudinal_shift_in_cm⁻¹": null}, "structure": {"cell": {"a": 4.856, "c": 3.296}, "sites": [["Mn", "2a", 0, 0, 0], ["F", "4f", 0.3042, 0.3042, 0]], "relaxed_in": "HSE06+D3", "starting_structure": "a measured one from the Crystallography Open Database"}, "notes_on_the_results": {"notes": ["This tool's values are printed only as calculated, and are too unsure to count as results. It has a soft vibration that may be polar, which may need a finer k-mesh than is used for a cell of this size.", "Optical vibrations at Γ in cm⁻¹, each with the element that has the largest share of its kinetic energy: 50 (100% F), 118 (77% Mn), 154 (×2, 74% F), 228 (100% F), 238 (×2, 100% F), 260 (×2, 97% Mn), 283 (59% F), 326 (77% F), 338 (100% F), 366 (×2, 82% F), 488 (100% F). In a polar crystal these are the transverse frequencies.", "Each element's frequency in cm⁻¹, if one of its atoms moved in every primitive cell, all in step, with the other atoms held, as a root mean square over sites and directions: Mn 208 and F 276. That leaves out the forces between an atom and its own copies, the nearest 3.3 Å away, so an atom that moved alone could be far faster. The root mean square of all the frequencies at Γ, with the three acoustic ones as zero, is 255 cm⁻¹."], "on_the_method": {"caveats": ["D3's coefficients change steeply with this crystal's size, which may have given it a false cell, energy, modulus or magnetic order."]}}, "run_times": {"this_calculation": ["Our DFT code, HSE06+D3 DFPT Γ-point phonons with their ground state (6 atoms, 128 k-points, spin-polarised): 5.5 min on 16 vCPUs (Intel Xeon)."]}}